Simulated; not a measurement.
{"formula": "TiS2", "space_group": "P-3m1", "property": "a calculation that gave no result", "of": "the cohesive energy, and the share of it that comes from correlation", "method": {"name": "AFQMC on cohesion, starting from the crystal as relaxed in r²SCAN+rVV10", "program": "Our DFT code; VASP 6.6.1", "in_general": "Auxiliary-field quantum Monte Carlo (AFQMC), without a constraint, in a supercell of up to 168 electrons, carried to the infinite crystal by Hartree–Fock and the random-phase approximation (RPA). It leaves out vibrations and spin–orbit coupling. Our DFT code does the random walk, with harder atomic datasets than a ground state's, at their own cutoff. VASP gives Hartree–Fock and the RPA. Our own scripts choose the supercells, extrapolate in the basis and the k-mesh, and add the parts."}, "notes": ["Its times may leave out other runs that it had begun."], "structure": {"cell": {"a": 3.411, "c": 5.74}, "sites": [["Ti", "1a", 0, 0, 0], ["S", "2d", "1/3", "2/3", 0.2448]], "relaxed_in": "r²SCAN+rVV10", "starting_structure": "a measured one from the Crystallography Open Database"}, "notes_on_the_results": {"notes": ["Our DFT code calculated the energy by auxiliary-field quantum Monte Carlo (AFQMC) for the structure that r²SCAN+rVV10 relaxed, in a supercell of 9 atoms at one k-point, with a basis made from PBEsol's orbitals. VASP carried it to the infinite crystal by the random-phase approximation (RPA) on Hartree–Fock orbitals. There is no value, since the walk, which has no constraint, lost its mean phase in this supercell, so that its energy may be off by more than its error. Its energies give a cohesive energy of 5.01 ± 0.12 eV per atom, which is too unsure to count as a value. On the same structure, Hartree–Fock gives 2.26 eV per atom, and with the RPA's correlation on its orbitals it gives 4.28."]}, "run_times": {"this_calculation": ["Our DFT code, PBEsol ground state (3 atoms, 75 k-points): 1 s on 4 vCPUs (AMD EPYC).", "Our DFT code, free-projection AFQMC energy with its PBEsol orbitals, 4 runs (1 k-point): from 21 s (3 atoms, 16 correlated electrons, 52 orbitals, statistical error of 3.9 meV per atom) to 5.7 min (9 atoms, 48 correlated electrons, 156 orbitals, statistical error of 2.5 meV per atom) on 16 vCPUs (AMD EPYC), summing to 11 min."]}}